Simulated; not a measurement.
{"formula": "Tl3WO3F3", "space_group": "R3", "property": "effective masses", "method": {"name": "r²SCAN without spin–orbit coupling or phonons, as the bare bands' conductivity masses, averaged over each edge's carriers at 300 K", "program": "The DFT code and BoltzTraP2 26.3.1", "known_error": "Without spin–orbit coupling, masses in compounds of Tl, Pb, Bi, Po or At can be far off, and in our tests on two lead chalcogenides were about four times the measured ones or more."}, "notes": ["A carrier's mass is the harmonic mean over directions.", "The distance to the next band is the least at one k-point, among the states within 0.1 eV of the edge.", "Spin–orbit coupling on its heavy atoms can change the masses markedly.", "Coordinates of k are in the reciprocal axes of the conventional cell.", "The remaining notes are on the crystal's structure and ground state.", "In a wide-gap oxide of Ti, V, Nb, Ta, Mo or W, the gap in r²SCAN is typically 0 to 15% below the measured edge of absorption, by our tests.", "With spin–orbit coupling a gap in r²SCAN is usually too narrow, so it needn't be nearer the real one than the gap without."], "structure": {"cell": {"a": 6.49, "c": 15.187}, "sites": [["Tl", "3a", 0, 0, 0], ["Tl", "3a", 0, 0, 0.2377], ["Tl", "3a", 0, 0, 0.4944], ["W", "3a", 0, 0, 0.7472], ["O", "9b", 0.0606, 0.4585, 0.4649], ["F", "9b", 0.1313, 0.7104, 0.3172]], "relaxed_in": "r²SCAN", "starting_structure": "a calculated one from the Open Quantum Materials Database"}, "values": {"electron_mass_mₑ": 0.84, "electron_masses_by_direction_mₑ": {"in the ab plane": 0.89, "along c": 0.74}, "electron_density_of_states_mass_mₑ": 2.6, "effective_density_of_conduction_states_at_300_K_per_cm3": 1e+20, "conduction_bottom_at": "near k = (0.47, −0.24, 1.43)", "distance_to_the_next_conduction_band_eV": 0.32, "hole_mass_mₑ": 3.0, "hole_masses_by_direction_mₑ": {"in the ab plane": 3.0, "along c": 2.9}, "hole_density_of_states_mass_mₑ": 3.0, "effective_density_of_valence_states_at_300_K_per_cm3": 1.3e+20, "valence_top_at": "Γ", "distance_to_the_next_valence_band_eV": 0.54}, "ground_state": {"method": "r²SCAN", "program": "dft", "energy_above_hull_meV_per_atom": 0, "magnetic_order": "none"}, "run_times": {"this_property": ["r²SCAN single point with band energies, 2 runs (10 atoms, 4×4×4 k-mesh): 4 s (bands at 1 k-point) and 9 s (bands at 60 k-points) on 4 vCPUs (AMD EPYC).", "r²SCAN single point with band energies, 4 runs (10 atoms, 4×4×4 k-mesh): from 16 s (bands at 254 k-points) to 31 s (bands at 320 k-points) on 16 vCPUs (Intel Xeon), summing to 95 s.", "BoltzTraP2, band interpolation and Boltzmann transport (10 atoms, 5 bands, 565 irreducible k-points): 9 s on 4 vCPUs (AMD EPYC).", "Together these used 27 vCPU-minutes."]}}